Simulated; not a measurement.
{"formula": "CaPtSi", "space_group": "P2_13", "property": "Seebeck coefficient against doping and temperature", "of": {"carriers": "electrons"}, "method": {"name": "Boltzmann equation at a constant relaxation time, on r²SCAN's bands with spin–orbit coupling", "program": "The DFT code and BoltzTraP2 26.3.1", "known_error": "In our tests on six undoped semimetals at 300 K, it had the wrong sign in four, and missed the measured coefficients by 9 to 177 μV/K. In later tests with the DFT code on ScAs and WSi₂, whose bands overlap by over 1 eV, it had the right signs, and missed their small coefficients by up to 7 μV/K. Our only test on a doped crystal whose bands overlap by over 0.1 eV in r²SCAN was Cu₃SbSe₄, which is really a semiconductor, and there it missed measured coefficients by up to 340 μV/K."}, "notes": ["Each mass is that of one parabolic band with as many electrons and the same conductivity or Seebeck coefficient. Those are of the electrons alone, and count the undoped crystal's own among them.", "While one sign of carrier conducts, the coefficient depends on how the relaxation time changes with energy, and not on its length. The second set of values has scattering in proportion to the density of states, which in doped crystals missed measurements by more, nearly always falling short, and sometimes had the wrong sign. Among undoped semimetals it had the measured sign in CoSi, NbP, NbAs, TaAs and ScAs, but on r²SCAN's bands not in Fe₂VAl.", "Doping only moves the Fermi level in the static crystal's bands, which is crude at 10²¹ per cm³. Phonon drag and polarons are left out, and whether the crystal can be so doped or so heated isn't calculated."], "caution": "Some of these results are doubtful; see the notes after them.", "structure": {"cell": {"a": 6.345}, "sites": [["Ca", "4a", 0.124, 0.124, 0.124], ["Pt", "4a", 0.8295, 0.8295, 0.8295], ["Si", "4a", 0.4172, 0.4172, 0.4172]], "relaxed_in": "r²SCAN", "starting_structure": "a calculated one from the Materials Project"}, "values": {"net_doping_per_cm3": [1e+18, 1e+19, 1e+20, 1e+21], "seebeck_coefficient_microvolt_per_K": {"300 K": [8, 8, 8, 8], "600 K": [16, 16, 16, 16], "900 K": [23, 23, 23, 23]}, "seebeck_coefficient_with_scattering_by_density_of_states_microvolt_per_K": {"300 K": [5, 5, 5, 11], "600 K": [10, 10, 11, 21], "900 K": [16, 16, 17, 30]}, "conductivity_over_relaxation_time_1e18_per_ohm_m_s": {"300 K": [150, 150, 150, 130], "600 K": [150, 150, 150, 130], "900 K": [150, 150, 150, 140]}, "undoped_seebeck_coefficient_microvolt_per_K": {"300 K": 8, "600 K": 16, "900 K": 23}, "undoped_seebeck_coefficient_with_scattering_by_density_of_states_microvolt_per_K": {"300 K": 5, "600 K": 10, "900 K": 16}, "undoped_conductivity_over_relaxation_time_1e18_per_ohm_m_s": {"300 K": 150, "600 K": 150, "900 K": 150}, "undoped_carriers_of_each_sign_per_cm3": {"300 K": 1.3e+21, "600 K": 1.4e+21, "900 K": 1.4e+21}, "fermi_level_above_the_conduction_band_bottom_eV": {"300 K": [0.55, 0.55, 0.56, 0.67], "600 K": [0.55, 0.55, 0.56, 0.67], "900 K": [0.55, 0.55, 0.56, 0.66]}, "conductivity_mass_in_electron_masses": {"300 K": [0.68, 0.68, 0.69, 0.81], "600 K": [0.7, 0.7, 0.71, 0.83], "900 K": [0.74, 0.74, 0.75, 0.87]}, "seebeck_mass_in_electron_masses": {"300 K": [0.44, 0.44, 0.43, 0.36], "600 K": [0.44, 0.44, 0.44, 0.39], "900 K": [0.46, 0.46, 0.46, 0.44]}, "overlap_of_these_bands_eV": 1.4}, "ground_state": {"method": "r²SCAN", "program": "dft", "energy_above_hull_meV_per_atom": 0, "magnetic_order": "none"}, "notes_on_the_results": {"notes": ["The undoped crystal's own electrons and holes change the coefficient by 10 μV/K or more up to 10²¹ per cm³ at 300 K, up to 10²¹ at 600 K and up to 10²¹ at 900 K, and the second set's often at heavier doping and lower temperature too. Those values, of which some even have their sign reversed, hang on the overlap, and on giving electrons and holes the same relaxation time. HSE06 gives these bands no gap.", "The bands have an overlap of 1.40 eV, against an overlap of 1.19 eV without spin–orbit coupling. A narrow gap or an overlap can change much with the method, and these results with it.", "Within 0.3 eV of their bottom, the conduction bands have minima at a point near k = (0.1, 0.1, 0) (12 valleys, with one spin) and at Γ (one valley, 0.01 eV higher). Here k is in the reciprocal axes of the conventional cell. Valleys with a barrier of under 15 meV between them count as one. Where the coupling parts the spins, a valley that is named for a point may lie beside it.", "BoltzTraP2 interpolated the bands from 624 k-points that symmetry leaves distinct, and misses further points in and around the overlap by about 4 meV.", "If the real crystal has a gap, even HSE06 may leave it too narrow or closed, since the structure was relaxed without one, which can move the bonds that set it.", "The undoped values hang on the overlap, and the coefficient above all on the assumption that electrons and holes have the same relaxation time.", "No doping that was calculated gives the coefficient the carriers' own sign, so they have no power factor.", "The remaining notes are on the crystal's structure and ground state.", "Only estimates put some other structures of this formula higher, so one may still be lower. They rest partly on a stored DFT result in the DFT code's r²SCAN+rVV10, shifted by a fit to the scale of the DFT code's r²SCAN, and partly on a structure that a learned potential relaxed, and DFT didn't."]}, "run_times": {"this_property": ["r²SCAN+SOC single point with band energies, 4 runs (12 atoms, 250 k-points): from 25 s (bands at 22 k-points) to 2.9 min (bands at 252 k-points) on 16 vCPUs (AMD EPYC), summing to 7.1 min.", "BoltzTraP2, band interpolation and Boltzmann transport (12 atoms, 26 bands, 624 irreducible k-points): 20 s on 4 vCPUs (Intel Xeon).", "BoltzTraP2, band interpolation and search for valleys (12 atoms, 26 bands, 624 irreducible k-points): 11 s on 4 vCPUs (Intel Xeon).", "Together these used 1.9 vCPU-hours."]}}